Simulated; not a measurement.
{"material": "Hf0.5Zr0.5O2 with La on 18.8% of the cation sites and compensating vacancies on 4.69% of the O sites, stress-free", "series": ["Hf0.5Zr0.5O2 with 6 X on cation sites and 3 anion vacancies, in a cell of 32 formula units, stress-free: the element X changes", "Hf0.5Zr0.5O2 with 2n La on cation sites and n anion vacancies, in a cell of 32 formula units, stress-free: the number n changes", "Fluorite oxides with 6 La on cation sites and 3 anion vacancies, in a cell of 32 formula units, stress-free: the host changes"], "method": "Plane-wave PAW DFT in our DFT code, with static nuclei, in a neutral periodic cell of 32 formula units, Hf13Zr13La6O61. Structures were searched with the learned potential PET-MAD, which also proposed the steps, and relaxed on r²SCAN+rVV10's forces at the k-point (¼, ¼, ¼). Values in r²SCAN, PBEsol and LDA are each relaxed again in that functional, on its own lattice, and HSE06's are single points on the r²SCAN+rVV10 structures. Energies, gaps and charges are taken on four k-points that include Γ, after a search for lower electronic states, which also tries spin in the main method, and in the others if the gap is narrow. A gap is between the last filled and the first empty level there, a defect's included. The smooth cutoff is centred at 570 eV, or 510 eV in HSE06. The cell's edges are free and its angles held, but for the monoclinic phase's own. The polar phase's long axis is a, its polar and spacer layers alternate along b, and its polar axis is c. Space groups are those of the pure oxides. Each phase was tested for a plateau by relaxing its atoms further, towards 0.001 eV/Å, and then its cell if they moved, and any fall of over 0.5 meV per formula unit was kept. The cations are in one fixed quasi-random arrangement. Coordinations are Hoppe's effective ones, with their weighted bond lengths. PET-MAD tried each compensating vacancy or guest anion on each site in turn, separately in each stress-free phase. With several such vacancies that reaches only a few of their arrangements, so a phase's lowest one may lie several to tens of meV per formula unit under the one that is given. The search for the tetragonal phase leans against forms in which Hf and Zr lose their eighth bond, and of two searches for a sevenfold phase, one that keeps it whole is preferred to one that half collapses. Two cells' levels are lined up by the mean electrostatic potential at their O atoms. There is no vibrational, surface or interface energy.", "known_errors": ["The checks against measurements give mean differences, for r²SCAN+rVV10 unless another method is named. Our marks were set beforehand. A value's is in brackets, and changes between compositions or stresses have to be within 50% of their size, with 80% going the right way.", "The polar phase's lattice constants, against measured ones of HfO2 with Ce, Y or Zr and of ZrO2: 0.6% off on 16 values (mark 1%). This met our marks.", "The HSE06 gap, against a film of Hf0.5Zr0.5O2: 6% too high on 1 value (mark 10%). This met our marks.", "The tetragonal phase's energy over the monoclinic's at 0 K, against the heats of that change in hot HfO2 and ZrO2: 28% too high on 2 values (mark 30%); the change is 98% off. This missed our marks.", "Whether the dopants with which one lab found a high remanent polarisation (Y, La, Sr, Ba, Nd, Sm and Er) favour polar over monoclinic HfO2, at 6.25%, more than those with a low one (Al, Ga, In, Mg, Co and Ni): 42 of 42 pairs go the right way. This met our marks. The order within either group wasn't tested.", "Which way HfO2's phases move with more Y, Sr, Ba, Mg or Ce, against experiment: 5 of 6 go the right way. This met our marks. The wrong one is Mg's.", "Other dopants weren't checked, nor the effects of vacancies or strain.", "VASP's r²SCAN+rVV10 differs by 6% on 23 energies (of 36 meV per formula unit on average).", "In undoped crystals, on 33 energies (of 47 meV per formula unit on average), the differences from the RPA are 6% for r²SCAN+rVV10, 33% for r²SCAN, 13% for PBEsol, 35% for LDA and 50% for HSE06.", "A doped cell's stress-free phases are searched twice, the second time harder. So a lower form may remain.", "Another quasi-random arrangement of the dopants changed 84 energies between phases by 24% on average, and 28 meV per formula unit at most."], "doubts": ["Some of these results are doubtful; see the notes after them."], "energy_over_the_polar_phase_meV_per_formula_unit": {"monoclinic (P2₁/c)": {"r²SCAN+rVV10": 29.2, "r²SCAN": 11.5, "PBEsol": 13.2, "LDA": 31.8, "HSE06": -0.4, "methods_agree_on_the_sign": "too close to tell"}, "tetragonal (P4₂/nmc)": {"r²SCAN+rVV10": -74.4, "PBEsol": -69.5, "LDA": -79.9, "HSE06": -70.3, "methods_agree_on_the_sign": "yes among these, but there is no value in r²SCAN"}}, "lowest_of_these": {"r²SCAN+rVV10": "tetragonal", "PBEsol": "tetragonal", "LDA": "tetragonal", "HSE06": "tetragonal"}, "r²SCAN+rVV10_over_the_polar_phase_in_two_other_quasi_random_arrangements_searched_once_meV_per_formula_unit": [{"antipolar": -6.4, "tetragonal": -104.4}, "no polar phase was found"], "changes": {"from": "Hf0.5Zr0.5O2, stress-free", "the monoclinic (P2₁/c) phase's energy over the polar phase's, in meV per formula unit": {"r²SCAN+rVV10": 68.1, "r²SCAN": 67.2, "PBEsol": 69.6, "LDA": 76.0, "HSE06": 65.2, "methods_agree_on_the_sign": "yes"}, "the tetragonal (P4₂/nmc) phase's energy over the polar phase's, in meV per formula unit": {"r²SCAN+rVV10": -128.3, "PBEsol": -120.0, "LDA": -119.1, "HSE06": -124.5, "methods_agree_on_the_sign": "yes among these, but there is no value in r²SCAN"}, "the polar phase's gap, in eV": {"r²SCAN+rVV10": -0.5, "r²SCAN": -0.36, "PBEsol": -0.29, "LDA": -0.34, "HSE06": -0.53, "methods_agree_on_the_sign": "yes"}, "the polar phase's last filled and first empty levels, in eV": {"HSE06": [0.09, -0.44]}}, "phases": {"polar orthorhombic (Pca2₁)": {"search": "PET-MAD relaxed 515 starts, of which 139 kept this phase, and r²SCAN+rVV10 refined 6.", "r²SCAN+rVV10": {"a_b_c_A": [5.293, 5.142, 5.201], "volume_per_cation_site_A3": 35.39, "by_element": {"La": {"coordination": 7.2, "bond_A": 2.447, "bader_charge_e": 2.15}, "Hf": {"coordination": 6.6, "bond_A": 2.135, "bader_charge_e": 2.72}, "Zr": {"coordination": 6.3, "bond_A": 2.134, "bader_charge_e": 2.66}, "O": {"coordination": 3.2, "bond_A": 2.157, "bader_charge_e": -1.36}}, "mean_anion_shifts_from_fluorite_A": {"tetragonal_along_a": 0.272, "polar_along_c": 0.232, "antipolar_along_c": 0.233}, "rms_shift_from_the_pure_phase_A": 0.33}, "r²SCAN": {"a_b_c_A": [5.315, 5.154, 5.215]}, "PBEsol": {"a_b_c_A": [5.285, 5.132, 5.192]}, "LDA": {"a_b_c_A": [5.235, 5.093, 5.15]}, "gap_eV": {"r²SCAN+rVV10": 4.08, "r²SCAN": 4.22, "PBEsol": 3.74, "LDA": 3.71, "HSE06": 5.19}, "lowest_sites_found": [{"what": "anion vacancy", "bonded_sites": ["La", "La", "Zr"], "nearest_dopant_A": 2.1, "nearest_vacancy_A": 5.3}, {"what": "anion vacancy", "bonded_sites": ["Zr", "Zr", "Zr"], "nearest_dopant_A": 4.3, "nearest_vacancy_A": 5.3}, {"what": "anion vacancy", "bonded_sites": ["Hf", "La", "Zr"], "nearest_dopant_A": 2.1, "nearest_vacancy_A": 5.3}]}, "monoclinic (P2₁/c)": {"search": "PET-MAD relaxed 363 starts, of which 182 kept this phase, and r²SCAN+rVV10 refined 18.", "r²SCAN+rVV10": {"a_b_c_A": [5.378, 5.232, 5.259], "angles_deg": [90.0, 90.0, 97.5], "volume_per_cation_site_A3": 36.68, "by_element": {"La": {"coordination": 6.8, "bond_A": 2.417, "bader_charge_e": 2.15}, "Hf": {"coordination": 6.4, "bond_A": 2.125, "bader_charge_e": 2.71}, "Zr": {"coordination": 6.2, "bond_A": 2.127, "bader_charge_e": 2.66}, "O": {"coordination": 3.1, "bond_A": 2.15, "bader_charge_e": -1.36}}}, "r²SCAN": {"a_b_c_A": [5.408, 5.253, 5.278], "angles_deg": [90.0, 90.0, 97.9]}, "PBEsol": {"a_b_c_A": [5.375, 5.23, 5.26], "angles_deg": [90.0, 90.0, 98.0]}, "LDA": {"a_b_c_A": [5.316, 5.184, 5.211], "angles_deg": [90.0, 90.0, 97.7]}, "gap_eV": {"r²SCAN+rVV10": 4.07, "r²SCAN": 4.12, "PBEsol": 3.61, "LDA": 3.54, "HSE06": 5.19}, "last_filled_and_first_empty_levels'_shifts_from_the_polar_phase_eV": {"HSE06": [0.01, 0.01]}, "lowest_sites_found": [{"what": "anion vacancy", "bonded_sites": ["Hf", "La", "Zr"], "nearest_dopant_A": 2.1, "nearest_vacancy_A": 5.4}, {"what": "anion vacancy", "bonded_sites": ["Zr", "Zr", "Zr"], "nearest_dopant_A": 3.8, "nearest_vacancy_A": 4.0}, {"what": "anion vacancy", "bonded_sites": ["Hf", "Hf", "Zr"], "nearest_dopant_A": 3.6, "nearest_vacancy_A": 4.0}]}, "antipolar orthorhombic (Pbca)": {"search": "PET-MAD relaxed 483 starts, of which 165 kept this phase, and r²SCAN+rVV10 refined 2.", "not_found": "In r²SCAN+rVV10 it distorted past our own limits for counting it as that phase. It ended 0.36 Å rms from the pure antipolar phase, with 7 atoms over 0.7 Å from its sites, and 27% of the way to another variant of it. That end lies at -14.9 meV per formula unit from the polar phase."}, "tetragonal (P4₂/nmc)": {"search": "PET-MAD relaxed 483 starts, of which 192 kept this phase, and r²SCAN+rVV10 refined 11.", "r²SCAN+rVV10": {"a_b_c_A": [5.204, 5.188, 5.193], "volume_per_cation_site_A3": 35.06, "by_element": {"La": {"coordination": 7.6, "bond_A": 2.454, "bader_charge_e": 2.16}, "Hf": {"coordination": 6.6, "bond_A": 2.132, "bader_charge_e": 2.72}, "Zr": {"coordination": 6.5, "bond_A": 2.154, "bader_charge_e": 2.68}, "O": {"coordination": 3.3, "bond_A": 2.168, "bader_charge_e": -1.36}}, "rms_shift_from_the_pure_phase_A": 0.42, "share_of_Hf_and_Zr_with_eight_bonds_of_those_that_vacancies_allow": 0.25}, "PBEsol": {"a_b_c_A": [5.192, 5.175, 5.184]}, "LDA": {"a_b_c_A": [5.15, 5.127, 5.14]}, "gap_eV": {"r²SCAN+rVV10": 4.02, "PBEsol": 3.54, "LDA": 3.5, "HSE06": 5.15}, "last_filled_and_first_empty_levels'_shifts_from_the_polar_phase_eV": {"HSE06": [0.16, 0.12]}, "note": "It's nearer to the cubic phase than to the tetragonal one, and that shift is from the cubic one.", "lowest_sites_found": [{"what": "anion vacancy", "bonded_sites": ["Hf", "Hf", "Zr", "Zr"], "nearest_dopant_A": 4.3, "nearest_vacancy_A": 5.8}, {"what": "anion vacancy", "bonded_sites": ["Hf", "Hf", "La", "Zr"], "nearest_dopant_A": 2.2, "nearest_vacancy_A": 5.8}, {"what": "anion vacancy", "bonded_sites": ["Hf", "La", "Zr", "Zr"], "nearest_dopant_A": 2.2, "nearest_vacancy_A": 5.8}]}, "non-polar orthorhombic (Pbcn)": {"search": "PET-MAD relaxed 507 starts, of which 0 kept this phase, and r²SCAN+rVV10 refined 2.", "not_found": "In r²SCAN+rVV10 it relaxed to a structure nearer to the tetragonal phase. It ended 0.45 Å rms from the pure tetragonal phase, with 9 atoms over 0.7 Å from its sites, and 27% of the way to the antipolar phase. That end lies at -41.4 meV per formula unit from the polar phase."}}, "r²SCAN+rVV10_structure_of_the_polar_phase": {"cell_A": [[10.587, 0.0, 0.0], [0.0, 10.285, 0.0], [0.0, 0.0, 10.402]], "fractional_positions": {"La": "0.0084 0.0049 0.0073; 0.2423 0.4973 0.2411; 0.5001 0.2338 0.2644; 0.5007 0.4988 0.5061; 0.5037 0.7556 0.7566; 0.7394 0.5023 0.2447", "Hf": "0.0098 0.9996 0.4992; 0.9822 0.2457 0.7419; 0.0105 0.5155 0.4947; 0.9856 0.7460 0.2498; 0.2510 0.2454 0.5027; 0.2682 0.7487 0.4896; 0.4820 0.2440 0.7614; 0.5131 0.5105 0.0027; 0.4870 0.7498 0.2405; 0.7373 0.0070 0.7365; 0.7660 0.2339 0.9825; 0.7597 0.2284 0.5026; 0.7651 0.7397 0.9902", "Zr": "0.9971 0.2518 0.2807; 0.0081 0.5110 0.0027; 0.9898 0.7422 0.7490; 0.2379 0.0046 0.2588; 0.2308 0.0129 0.7430; 0.2610 0.2303 0.9933; 0.2378 0.5256 0.7367; 0.2639 0.7394 0.9976; 0.5142 0.0093 0.0042; 0.4847 0.0054 0.5159; 0.7508 0.0181 0.2382; 0.7474 0.5038 0.7536; 0.7647 0.7385 0.5118", "O": "0.1497 0.1723 0.1519; 0.1111 0.1328 0.3909; 0.1228 0.1442 0.6285; 0.1262 0.1623 0.8696; 0.9890 0.4177 0.1782; 0.1287 0.3792 0.4096; 0.0727 0.4082 0.6724; 0.1855 0.4108 0.0056; 0.1204 0.6624 0.1176; 0.1129 0.6458 0.3736; 0.1309 0.6476 0.6136; 0.1178 0.6287 0.8676; 0.0690 0.9183 0.2040; 0.1676 0.9020 0.4287; 0.0744 0.9047 0.6661; 0.1852 0.8958 0.8992; 0.3762 0.1068 0.1167; 0.3510 0.1092 0.3903; 0.3760 0.1327 0.6275; 0.3711 0.1002 0.8681; 0.3657 0.3590 0.3956; 0.3286 0.3636 0.6638; 0.4260 0.3373 0.9382; 0.3883 0.6267 0.1103; 0.3669 0.6328 0.3667; 0.3633 0.6291 0.6242; 0.3636 0.6004 0.8745; 0.3129 0.8477 0.1730; 0.4236 0.8623 0.4020; 0.3429 0.8868 0.6380; 0.4281 0.8482 0.9478; 0.6499 0.1395 0.1160; 0.6303 0.0796 0.3915; 0.6224 0.1449 0.6348; 0.6174 0.1454 0.8768; 0.5180 0.4374 0.1849; 0.6438 0.3502 0.4101; 0.5789 0.4050 0.7281; 0.6940 0.4089 0.0009; 0.6290 0.6642 0.1187; 0.6263 0.6807 0.3769; 0.6537 0.6226 0.6281; 0.6326 0.6227 0.8825; 0.5765 0.9182 0.1774; 0.6187 0.8915 0.6026; 0.6683 0.8971 0.8906; 0.8784 0.1632 0.1330; 0.8691 0.1198 0.3718; 0.8792 0.1012 0.6175; 0.8612 0.1108 0.8570; 0.8919 0.3610 0.4221; 0.8177 0.3357 0.6685; 0.9276 0.3467 0.9093; 0.8836 0.6348 0.1167; 0.8761 0.6227 0.3823; 0.8879 0.6065 0.6270; 0.8700 0.6022 0.8751; 0.8303 0.8729 0.1414; 0.8901 0.8691 0.4052; 0.8353 0.8459 0.6696; 0.9220 0.8327 0.9070"}}, "notes_on_the_results": {"doubts": ["The cell that is listed as the polar phase is strongly distorted, and lies 26% of the way to another variant of itself. The other energies count from it.", "The cell that is listed as tetragonal is so only on average. It has distorted with the cell's own period, and only 25% of the Hf and Zr that could have eight bonds keep them. An undistorted tetragonal phase would lie higher.", "In r²SCAN, the tetragonal phase distorted past our own limits for counting it as that phase. It ended 0.42 Å rms from the pure cubic phase, with 8 atoms over 0.7 Å from its sites, and 22% of the way to the antipolar phase."]}, "run_times": ["one phase's search with PET-MAD, and its r²SCAN+rVV10 relaxations in our DFT code, 19 runs (93 atoms): 927 to 8,255 s each on 8 vCPUs (AMD EPYC).", "tighter r²SCAN+rVV10 relaxations of the phases in our DFT code, 10 runs (93 atoms): 57 to 367 s each on 8 vCPUs (AMD EPYC, Intel Xeon).", "one phase's search with PET-MAD, and its r²SCAN+rVV10 relaxations in our DFT code (93 atoms): 2,282 s on 4 vCPUs (AMD EPYC).", "r²SCAN+rVV10 single points in our DFT code, with a search for lower electronic states and Bader charges (93 atoms): 670 s on 16 vCPUs (AMD EPYC).", "the phases, bands and saddle relaxed again in r²SCAN, in our DFT code, with steps from PET-MAD (93 atoms): 153 s on 8 vCPUs (AMD EPYC).", "tighter r²SCAN relaxations of the phases in our DFT code (93 atoms): 165 s on 8 vCPUs (AMD EPYC).", "r²SCAN single points in our DFT code, with a search for lower electronic states (93 atoms): 123 s on 16 vCPUs (AMD EPYC).", "the phases, bands and saddle relaxed again in PBEsol, in our DFT code, with steps from PET-MAD (93 atoms): 120 s on 8 vCPUs (AMD EPYC).", "tighter PBEsol relaxations of the phases in our DFT code (93 atoms): 136 s on 8 vCPUs (AMD EPYC).", "PBEsol single points in our DFT code, with a search for lower electronic states (93 atoms): 46 s on 16 vCPUs (AMD EPYC).", "the phases, bands and saddle relaxed again in LDA, in our DFT code, with steps from PET-MAD (93 atoms): 217 s on 8 vCPUs (AMD EPYC).", "tighter LDA relaxations of the phases in our DFT code (93 atoms): 512 s on 8 vCPUs (Intel Xeon).", "LDA single points in our DFT code, with a search for lower electronic states (93 atoms): 113 s on 16 vCPUs (Intel Xeon).", "HSE06 single points in our DFT code, with a search for lower electronic states (93 atoms): 37 s on one H200.", "r²SCAN+rVV10 single points in our DFT code, with a search for lower electronic states (93 atoms): 130 s on 16 vCPUs (AMD EPYC)."]}